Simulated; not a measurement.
{"step": "H in the O vacancy → the vacancy + H on a nearby anion, in a cell of charge +1", "site": "a vacancy of O", "place": "0.3 Å into the orthorhombic Hf₀.₅Zr₀.₅O₂ from interface 1, orthorhombic Hf₀.₅Zr₀.₅O₂(100) under amorphous SiO₂", "stack": "orthorhombic Hf₀.₅Zr₀.₅O₂(100) on amorphous SiO₂", "series": ["the reactions of one O vacancy (at O233, a vacancy of O) in a stack of orthorhombic Hf₀.₅Zr₀.₅O₂(100) on amorphous SiO₂, by the reagent", "the step H in the O vacancy → the vacancy + H on a nearby anion, in a cell of charge +1, at the O vacancy of amorphous SiO₂ in a stack of orthorhombic Hf₀.₅Zr₀.₅O₂(100) on amorphous SiO₂, by its depth at interface 1, orthorhombic Hf₀.₅Zr₀.₅O₂(100) under amorphous SiO₂", "H in the O vacancy → the vacancy + H on a nearby anion, in a cell of charge +1, at the vacancy that O233 leaves in a stack of orthorhombic HfO₂(100) on amorphous SiO₂, and in stacks of the same bonding, by the share of Zr among Hf and Zr"], "model": "The clean cell has 261 atoms and is 11.3 × 11.3 Å in the plane. It repeats 13 Å of orthorhombic Hf₀.₅Zr₀.₅O₂ and 13 Å of amorphous SiO₂, with no vacuum. The periodic stack has 13 Å of orthorhombic Hf₀.₅Zr₀.₅O₂(100), at its own lattice, and 13 Å of amorphous SiO₂, with two abrupt interfaces and no hydrogen. The crystal's longest axis is normal to the interfaces, so it is polarised along them, and not across them. The glass was melted and quenched between the crystal's faces, with springs to keep the crystal whole, on the learned potential NEP89, and then annealed on the learned potential PET-MAD, while a restraint kept the layers from polarising along the normal. This one was chosen from 8 that r²SCAN relaxed, by their energies, gaps, built-in fields and odd coordinations. It was made with Hf, of which Zr then replaced half, in an ordered pattern. r²SCAN aged it by keeping whichever of 252 local disturbances lowered it, and relaxed its atoms and its period. It is one model of many possible local structures.", "method": "Plane-wave PAW DFT in our DFT code, with waves that fade out about a cutoff of 510 eV and end at 561, the one k-point (¼, ¼, ¼) and 0.01 eV of Gaussian smearing. A model of springs sketched routes for this step, with its possible partners and the sides from which they meet. A learned potential followed those, and proposed 4 routes. The meta-GGA r²SCAN took a single point at each one's top, and relaxed the ends of the lowest 1, with all atoms free in a fixed lattice. It ran a climbing-image nudged elastic band of five inner images on 1 of them. The screened hybrid HSE06 then relaxed that route's ends and band again. The values in the double range-separated hybrid HISS are single points on HSE06's structures. A charge's periodic images are removed by this study's own solution of Komsa and Pasquarello's model for layered dielectrics. A band edge is the bulk's in the same functional, lined up by the potential in its layer. Every functional's start, top and end were solved with a search for lower electronic states. This is one step at one site of one model, and another mechanism can be lower. The energies have no vibrations, tunnelling or temperature.", "known_errors": "Against 10 measured activation energies of H₂'s reaction with dangling bonds and of the H's loss, with zero-point terms, HSE06 was 0.35 eV off on average (16% of their size). That missed our marks, but beat predicting no change between like cases. The others' mean misses were: HISS 0.36 eV (17%), r²SCAN 0.39 eV (18%). At the Si and Ge of a channel, its barriers counted from H₂ in the gas were on average 0.33 eV too low (21%), and its energies to free an H atom 0.48 eV too high (18%). Some of the measured barriers count from H₂ dissolved in the oxide, which could move that first error by 0.1 eV (6%) either way. Those are all in Si, SiGe, SiC or SiO₂, and no other material's, passivant's or step's energy was checked. In 162 cases drawn at random, a wider search from another seed found a top over 0.1 eV lower in r²SCAN for 11, by up to 1.05 eV (65% of its barrier). In 124 cases, VASP's r²SCAN barrier on the same structures differed by 0.01 eV on average (0.9%).", "notes": ["The two paths differ in whether Zr45–O225 and Hf46–H262 change, so some of the functionals' spread may come from that."], "conventions": "The reaction energy is the end's less the start's. Each is this route's own local minimum, with the reactants or the products side by side, and their lowest form can lie well under it. Atoms keep their numbers in the clean stack, but for added ones and the site's own H, which follow those, and z runs across the layers. Each near atom is given in one periodic image, so a bond may cross the cell's edge. An IAO charge is an atom's charge in our DFT code's intrinsic atomic orbitals. This thin cell's gap is wider than the bulk's, so it can hold a carrier on atoms that it would leave in a thick layer.", "bonds_in_HSE06": {"broken": ["Zr44–H262", "Si169–H262"], "formed": ["Hf46–Si169", "O225–H262"]}, "barrier_eV": {"HSE06": 1.3, "HISS": 1.49, "r²SCAN": 1.32}, "reverse_barrier_eV": {"HSE06": 0.81, "HISS": 0.9, "r²SCAN": 0.71}, "reaction_energy_eV": {"HSE06": 0.5, "HISS": 0.59, "r²SCAN": 0.6}, "agreement_of_the_functionals": {"spread_of_the_barrier": "0.19 eV, or 15% of HSE06's barrier", "all_give_the_reaction_energy_one_sign": true}, "paths": {"HSE06": {"distance_along_it_angstrom": [0.0, 0.49, 0.93, 1.46, 2.03, 2.75, 3.32], "uncorrected_energy_eV": [0.0, 0.07, 0.46, 1.3, 0.83, 0.5, 0.46], "lengths_angstrom": {"Zr44–H262": [2.26, 2.39, 2.65, 2.91, 3.2, 3.56, 3.69], "Hf46–Si169": [3.62, 3.59, 3.47, 3.39, 3.33, 3.14, 3.08], "Hf46–H262": [2.49, 2.49, 2.44, 2.36, 2.57, 2.87, 2.91], "Si169–H262": [1.5, 1.5, 1.54, 1.89, 2.34, 2.79, 2.86], "O225–H262": [2.33, 2.15, 1.8, 1.23, 0.98, 0.97, 0.97]}}, "r²SCAN": {"distance_along_it_angstrom": [0.0, 0.48, 1.03, 1.58, 2.2, 2.82, 3.39], "uncorrected_energy_eV": [0.0, 0.04, 0.47, 1.32, 0.89, 0.61, 0.57], "lengths_angstrom": {"Zr44–H262": [2.31, 2.37, 2.64, 2.91, 3.22, 3.53, 3.64], "Zr45–O225": [2.59, 2.82, 3.0, 3.13, 3.1, 3.14, 3.14], "Hf46–Si169": [3.59, 3.58, 3.46, 3.38, 3.29, 3.13, 3.05], "Hf46–H262": [2.42, 2.44, 2.43, 2.36, 2.61, 2.87, 2.91], "Si169–H262": [1.5, 1.5, 1.55, 1.91, 2.4, 2.79, 2.88], "O225–H262": [2.41, 2.23, 1.81, 1.23, 0.98, 0.97, 0.97]}}}, "hydrogen's_vibrations_in_r²SCAN": {"moving_atoms_with_all_others_held": ["H262"], "harmonic_modes_per_cm": {"start": [853, 1072, 2112], "top": ["1214i", 965, 1339], "end": [482, 1066, 3496]}, "zero_point_energy_to_add_eV": {"barrier": {"H": -0.107, "D": -0.076}, "reverse_barrier": {"H": -0.17, "D": -0.12}, "reaction_energy": {"H": 0.062, "D": 0.044}}}, "rates": {"about": "Estimates as (kT/h) exp(−barrier/kT), with any zero-point term above, and with no entropy or tunnelling. They are for atoms that already lie as at that end, so the supply of a reactant isn't in them. A barrier under 0.15 eV has none, nor has a path with no top between its ends, or an end that is held or that lies over a dip. The isotope ratio is from the harmonic partition functions of the modes above. An error of 0.1 eV is a factor of 18 at 125 °C, and of 6 at 400 °C.", "forward at 125 °C": {"log10_per_second": {"HSE06": -2.2, "HISS": -4.6, "r²SCAN": -2.4}, "spread_in_decades": 2.4, "rate_over_that_with_D_for_every_moving_H": 2.6}, "forward at 400 °C": {"log10_per_second": {"HSE06": 4.2, "HISS": 2.8, "r²SCAN": 4.1}, "spread_in_decades": 1.4, "rate_over_that_with_D_for_every_moving_H": 1.9}, "reverse at 125 °C": {"log10_per_second": {"HSE06": 4.8, "HISS": 3.7, "r²SCAN": 6.1}, "spread_in_decades": 2.4, "rate_over_that_with_D_for_every_moving_H": 4.8}, "reverse at 400 °C": {"log10_per_second": {"HSE06": 8.4, "HISS": 7.7, "r²SCAN": 9.1}, "spread_in_decades": 1.4, "rate_over_that_with_D_for_every_moving_H": 2.7}}, "electrons_in_HSE06": {"gap of orthorhombic Hf₀.₅Zr₀.₅O₂, eV": 5.57, "start": {"iao_charges": {"H262": -0.23, "Si169": 1.61, "Hf46": 1.52, "Zr44": 1.58, "O225": -0.89}, "localised orbitals over the valence edge of orthorhombic Hf₀.₅Zr₀.₅O₂": [{"eV": 5.47, "spin": "both", "filling": 0.0, "largest_shares": {"Zr44": 0.19, "Zr41": 0.07, "Zr35": 0.05, "Zr45": 0.05}}]}, "top": {"iao_charges": {"H262": 0.17, "Si169": 1.2, "Hf46": 1.5, "Zr44": 1.55, "O225": -0.83}, "localised orbitals over the valence edge of orthorhombic Hf₀.₅Zr₀.₅O₂": [{"eV": 0.65, "spin": "both", "filling": 1.0, "largest_shares": {"H262": 0.23, "Si169": 0.2, "O225": 0.13, "O254": 0.08}}, {"eV": 5.43, "spin": "both", "filling": 0.0, "largest_shares": {"Zr44": 0.32}}]}, "end": {"iao_charges": {"H262": 0.41, "Si169": 1.05, "Hf46": 1.46, "Zr44": 1.51, "O225": -0.77}, "localised orbitals over the valence edge of orthorhombic Hf₀.₅Zr₀.₅O₂": [{"eV": 1.01, "spin": "both", "filling": 1.0, "largest_shares": {"Si169": 0.39, "O214": 0.08, "O254": 0.08, "Hf46": 0.08}}, {"eV": 5.43, "spin": "both", "filling": 0.0, "largest_shares": {"Zr44": 0.32, "Hf46": 0.13, "Si169": 0.13}}]}}, "ends_in_HSE06": {"start": [{"atom": "H262", "bonds_angstrom": {"Si169": 1.498, "Zr44": 2.264}, "bond_angles_degrees": [106.3]}, {"atom": "Si169", "bonds_angstrom": {"H262": 1.498, "O254": 1.555, "O214": 1.593, "O242": 1.651}, "bond_angles_degrees": [98.9, 103.8, 105.6, 107.1, 118.5, 120.5]}, {"atom": "Hf46", "bonds_angstrom": {"O243": 1.92, "O121": 2.011, "O117": 2.026, "O225": 2.045, "O98": 2.223, "O103": 2.623}}, {"atom": "Zr44", "bonds_angstrom": {"O97": 1.992, "O250": 1.998, "O126": 2.07, "O103": 2.113, "O119": 2.215, "H262": 2.264, "O242": 2.513}}, {"atom": "O225", "bonds_angstrom": {"Si177": 1.627, "Hf46": 2.045}, "bond_angles_degrees": [124.4]}], "end": [{"atom": "H262", "bonds_angstrom": {"O225": 0.97}}, {"atom": "Si169", "bonds_angstrom": {"O254": 1.596, "O214": 1.643, "O242": 1.758, "Hf46": 3.077}, "bond_angles_degrees": [96.0, 97.3, 106.2, 107.2, 111.5, 136.2]}, {"atom": "Hf46", "bonds_angstrom": {"O243": 1.93, "O121": 1.991, "O117": 2.023, "O225": 2.248, "O98": 2.33, "O103": 2.482, "Si169": 3.077}}, {"atom": "Zr44", "bonds_angstrom": {"O250": 2.023, "O97": 2.032, "O126": 2.075, "O103": 2.132, "O119": 2.234, "O242": 2.391}}, {"atom": "O225", "bonds_angstrom": {"H262": 0.97, "Si177": 1.695, "Hf46": 2.248}, "bond_angles_degrees": [109.9, 123.9, 124.9]}]}, "near_atoms_in_HSE06_angstrom": {"start": {"H262": [0.29, 0.83, -0.57], "O225": [-0.57, -1.29, -0.1], "Si169": [0.26, 2.13, 0.17], "Hf46": [-1.59, -0.4, -1.63], "O254": [-0.36, 1.8, 1.56], "Si177": [-1.13, -2.54, 0.78], "O235": [0.27, -0.48, 2.79], "Zr44": [2.21, 0.83, -1.77], "O103": [0.5, 0.46, -2.96], "O242": [1.85, 2.54, 0.03], "Si162": [-0.35, 0.99, 2.96], "O214": [-0.49, 3.18, -0.77], "O243": [-3.1, -1.05, -0.63], "O126": [2.21, -1.21, -2.1], "O117": [-0.71, -1.79, -2.82], "O121": [-2.24, 1.46, -2.03], "O250": [3.39, 0.32, -0.24], "O244": [0.16, -3.22, 1.46], "O229": [2.6, -2.2, 0.93], "O134": [-1.57, -3.58, -0.44], "O232": [-2.26, -2.41, 1.93], "Si176": [1.71, -3.11, 1.91], "Zr45": [0.02, -3.54, -1.84], "O119": [1.57, 2.77, -2.62], "O98": [-3.08, -0.82, -3.23], "Zr42": [-4.79, -1.14, -1.55]}, "top, those over 0.1 Å from the start": {"H262": [0.0, 0.0, 0.0], "O225": [-0.54, -1.11, -0.02], "Si169": [0.2, 1.87, 0.12], "Hf46": [-1.57, -0.35, -1.73], "O254": [-0.29, 1.9, 1.63], "O242": [1.81, 2.46, -0.03], "O214": [-0.5, 3.05, -0.77], "O134": [-1.54, -3.43, -0.48]}, "end, those over 0.1 Å from the start": {"H262": [0.1, -0.86, 0.8], "O225": [-0.54, -1.26, 0.19], "Si169": [0.16, 1.88, -0.05], "Hf46": [-1.43, -0.25, -1.61], "O254": [-0.3, 1.74, 1.47], "Si177": [-1.16, -2.69, 0.88], "O242": [1.81, 2.48, -0.05], "O243": [-2.95, -0.95, -0.65], "O117": [-0.66, -1.78, -2.68], "O244": [0.16, -3.3, 1.53], "O232": [-2.31, -2.52, 1.98], "Zr42": [-4.68, -1.09, -1.54]}}, "run_times": ["r²SCAN relaxation in our DFT code (261 atoms): 148 s on 16 vCPUs (AMD EPYC).", "r²SCAN single point with a search for lower states in our DFT code, 4 runs (261 atoms): 239 to 1,710 s each on 16 vCPUs (AMD EPYC, Intel Xeon).", "sketches of the reaction's routes from a model of springs: 4 s on 2 vCPUs (AMD EPYC).", "searches for saddles and their ends with a learned potential, and not DFT (261 atoms): 65 s on one shared H100.", "r²SCAN single point in our DFT code, 4 runs (261 atoms): 59 to 170 s each on 16 vCPUs (AMD EPYC, Intel Xeon).", "r²SCAN relaxation of a reaction's end in our DFT code, 2 runs (261 atoms): 138 to 236 s each on 16 vCPUs (Intel Xeon).", "r²SCAN elastic band in our DFT code (261 atoms): 1,657 s on 16 vCPUs (Intel Xeon).", "HSE06 relaxation in our DFT code (261 atoms): 552 s on 16 vCPUs (AMD EPYC).", "HSE06 single point with a search for lower states in our DFT code, 4 runs (261 atoms): 49 to 65 s each on one H200.", "HSE06 relaxation of a reaction's end in our DFT code, 2 runs (261 atoms): 21 to 28 s each on one H200.", "HSE06 elastic band in our DFT code (261 atoms): 97 s on one H200.", "HISS single point with a search for lower states in our DFT code, 3 runs (261 atoms): 67 to 71 s each on one H200.", "HISS single point with a search for lower states in our DFT code (261 atoms): 76 s on one H100.", "r²SCAN displacements of hydrogen in our DFT code, 3 runs (261 atoms): 223 to 439 s each on 16 vCPUs (AMD EPYC, Intel Xeon)."]}